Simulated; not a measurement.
{"series": "recombinative desorption, as the reaction changes (crystal: Si₀.₅Ge₀.₅; face: (001)-2×1; cover of the other sites: none; site: neighbouring atoms of two dimers in one row)", "what_changes": "the reaction", "about": "These values are gathered from the members' own records, and the series may have further members that aren't given here. A pair of members is compared in the methods that have both. The methods disagree on it if two put it in opposite orders, each by more than any stated margin, and it's otherwise too close to tell if one is within that margin. Signs are counted likewise. A percentage is null where the mean size is within the margin. Agreement between methods doesn't show that they're right.", "quantities": [{"quantity": "the largest rise on the whole way from the reactants to the products, any desorption included, in eV", "methods_and_checks": ["Plane-wave PAW DFT on slabs in the DFT code, with no zero-point terms. A learned potential proposed the structures, r²SCAN+rVV10 converged them, and any other method is a single point on those. This sort of step missed our check against measurements. Against 6 measured barriers to the desorption of H₂ from Si, Ge and diamond, and of HCl and HBr from Ge, with zero-point terms added and the lowest of our mechanisms for each, r²SCAN+rVV10 was off by 0.33 eV on average (15% of their mean size), and too high in 4. On the same structures the error was 0.34 eV (15%) in HSE06-D3(BJ), 0.43 eV (19%) in rev-vdW-DF2, 0.49 eV (21%) in RPBE. Of 8 differences over 0.3 eV between those cases, r²SCAN+rVV10 had the right sign in 8, and was off by 0.63 eV (39%) on average. Most of the references rest on desorption peaks with an assumed prefactor, and are uncertain by about 15%. The largest misses, on diamond, are each for one mechanism. RPBE has no dispersion term, so can put a state that dispersion binds, as it does a large adsorbed molecule, far too high. The methods' agreement is therefore also counted without it."], "members": [{"member": "Cl* + H* → HCl(g), at neighbouring atoms of two dimers in one row (Si–Cl and Si–H)", "note": "No saddle was found.", "r²SCAN+rVV10": 2.68, "HSE06-D3(BJ)": 2.57, "rev-vdW-DF2": 2.41, "RPBE": 2.06}, {"member": "H* + H* → H₂(g), at neighbouring atoms of two dimers in one row (Si–H and Si–H)", "r²SCAN+rVV10": 2.02, "HSE06-D3(BJ)": 1.95, "rev-vdW-DF2": 1.78, "RPBE": 1.79}], "agreement": {"margin": 0.03, "all methods but RPBE": {"on_each_member's_sign": {"agree": 2, "disagree": 0}, "on_each_pair's_order": {"agree": 1, "disagree": 0}}, "all methods": {"on_each_member's_sign": {"agree": 2, "disagree": 0}, "on_each_pair's_order": {"agree": 1, "disagree": 0}}, "HSE06-D3(BJ) against r²SCAN+rVV10": {"on_each_member's_sign": {"agree": 2, "disagree": 0}, "on_each_pair's_order": {"agree": 1, "disagree": 0}, "mean_difference": -0.09, "mean_absolute_difference_as_percent_of_the_mean_size": 3.8, "mean_absolute_difference_in_changes_between_members_as_percent_of_their_mean_size": 6.1}, "rev-vdW-DF2 against r²SCAN+rVV10": {"on_each_member's_sign": {"agree": 2, "disagree": 0}, "on_each_pair's_order": {"agree": 1, "disagree": 0}, "mean_difference": -0.255, "mean_absolute_difference_as_percent_of_the_mean_size": 10.9, "mean_absolute_difference_in_changes_between_members_as_percent_of_their_mean_size": 4.5}, "RPBE against r²SCAN+rVV10": {"on_each_member's_sign": {"agree": 2, "disagree": 0}, "on_each_pair's_order": {"agree": 1, "disagree": 0}, "mean_difference": -0.425, "mean_absolute_difference_as_percent_of_the_mean_size": 18.1, "mean_absolute_difference_in_changes_between_members_as_percent_of_their_mean_size": 59.1}}}, {"quantity": "the reaction energy, in eV", "methods_and_checks": ["Plane-wave PAW DFT on slabs in the DFT code, with no zero-point terms. A learned potential proposed the structures, r²SCAN+rVV10 converged them, and any other method is a single point on those. This sort of step missed our check against measurements. Against 6 measured barriers to the desorption of H₂ from Si, Ge and diamond, and of HCl and HBr from Ge, with zero-point terms added and the lowest of our mechanisms for each, r²SCAN+rVV10 was off by 0.33 eV on average (15% of their mean size), and too high in 4. On the same structures the error was 0.34 eV (15%) in HSE06-D3(BJ), 0.43 eV (19%) in rev-vdW-DF2, 0.49 eV (21%) in RPBE. Of 8 differences over 0.3 eV between those cases, r²SCAN+rVV10 had the right sign in 8, and was off by 0.63 eV (39%) on average. Most of the references rest on desorption peaks with an assumed prefactor, and are uncertain by about 15%. The largest misses, on diamond, are each for one mechanism. RPBE has no dispersion term, so can put a state that dispersion binds, as it does a large adsorbed molecule, far too high. The methods' agreement is therefore also counted without it."], "members": [{"member": "Cl* + H* → HCl(g), at neighbouring atoms of two dimers in one row (Si–Cl and Si–H)", "r²SCAN+rVV10": 2.68, "HSE06-D3(BJ)": 2.57, "rev-vdW-DF2": 2.41, "RPBE": 2.06}, {"member": "H* + H* → H₂(g), at neighbouring atoms of two dimers in one row (Si–H and Si–H)", "r²SCAN+rVV10": 1.85, "HSE06-D3(BJ)": 1.76, "rev-vdW-DF2": 1.57, "RPBE": 1.4}], "agreement": {"margin": 0.03, "all methods but RPBE": {"on_each_member's_sign": {"agree": 2, "disagree": 0}, "on_each_pair's_order": {"agree": 1, "disagree": 0}}, "all methods": {"on_each_member's_sign": {"agree": 2, "disagree": 0}, "on_each_pair's_order": {"agree": 1, "disagree": 0}}, "HSE06-D3(BJ) against r²SCAN+rVV10": {"on_each_member's_sign": {"agree": 2, "disagree": 0}, "on_each_pair's_order": {"agree": 1, "disagree": 0}, "mean_difference": -0.1, "mean_absolute_difference_as_percent_of_the_mean_size": 4.4, "mean_absolute_difference_in_changes_between_members_as_percent_of_their_mean_size": 2.4}, "rev-vdW-DF2 against r²SCAN+rVV10": {"on_each_member's_sign": {"agree": 2, "disagree": 0}, "on_each_pair's_order": {"agree": 1, "disagree": 0}, "mean_difference": -0.275, "mean_absolute_difference_as_percent_of_the_mean_size": 12.1, "mean_absolute_difference_in_changes_between_members_as_percent_of_their_mean_size": 1.2}, "RPBE against r²SCAN+rVV10": {"on_each_member's_sign": {"agree": 2, "disagree": 0}, "on_each_pair's_order": {"agree": 1, "disagree": 0}, "mean_difference": -0.535, "mean_absolute_difference_as_percent_of_the_mean_size": 23.6, "mean_absolute_difference_in_changes_between_members_as_percent_of_their_mean_size": 20.5}}}]}